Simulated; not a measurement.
{"series": "Si2H6* → 2 SiH3* on TaSi₂(10-12)", "what_changes": "the layer that covers the face", "about": "These values are gathered from the members' own records, and the series may have further members that aren't given here. A pair of members is compared in the methods that have both. The methods disagree on it if two put it in opposite orders, each by more than any stated margin, and it's otherwise too close to tell if one is within that margin. Signs are counted likewise. A percentage is null where the mean size is within the margin. Agreement between methods doesn't show that they're right.", "quantities": [{"quantity": "the top above the free molecule, in eV", "methods_and_checks": ["Plane-wave PAW DFT. rev-vdW-DF2 made the structures and vibrations, from starts that learned potentials proposed, and r²SCAN+rVV10, optB88-vdW and RPBE are single points on those structures. optB88-vdW is close kin to rev-vdW-DF2, so their agreement shows little. RPBE has no dispersion, so it binds large fragments too weakly, to the slab and to each other. A star marks what is adsorbed. Energies are electronic, with no zero-point energy unless they say so. PET-MAD ran with D3 dispersion. A covered cell keeps its whole layer, and no barrier to getting through that is counted. Against 15 barriers of small molecules on Ru, Rh, Ir and NiAl, derived from measurements (three are those of functionals that match molecular beams, one of them RPBE), the mean absolute error was 0.41 eV (46% of the mean size) in rev-vdW-DF2, 0.50 (55%) in r²SCAN+rVV10, 0.35 (39%) in optB88-vdW and 0.16 (18%) in RPBE. On average rev-vdW-DF2 put the 7 from the gas 0.56 eV (77%) too low, the 5 splittings on the surface 0.29 eV (31%) too low and the 3 recombinations 0.28 eV (22%) too high. In rev-vdW-DF2, 29 differences between them of over 0.2 eV (0.87 on average) were 58% off, and 86% had the right sign. So rev-vdW-DF2 missed our pass mark (0.2 eV and 25%, with differences under 50% off and 85% right in sign). RPBE met it. Trends between faces are barely tested. No measured case had a halogen, a precursor or a large ligand, or was on Mo or a silicide. That check is of clean faces. Among spectators only two values were checked, water's binding among O on Ru and CO's barrier to burning among O on Rh (with 0.44 of a layer, against the measured 0.5), and the mean absolute error was 0.18 eV (20% of the mean size) in rev-vdW-DF2, 0.33 (37%) in r²SCAN+rVV10, 0.18 (21%) in optB88-vdW and 0.27 (30%) in RPBE. These are too few for a pass."], "members": [{"member": "N(CH3)2*, 6 in the cell, or 3.9 a nm²", "note": "On the lowest proposed path DFT couldn't converge this step's saddle, so the barrier is only an estimate, which may be too high or too low. Its own record lists doubts. ", "r²SCAN+rVV10": -0.82, "optB88-vdW": -0.31, "RPBE": 0.89}, {"member": "I*, 10 in the cell, or 6.5 a nm²", "note": "On the lowest proposed path DFT found no saddle, and its products relaxed straight back to the reactants. The path may rise further, so the barrier is a lower bound for it. Its own record lists doubts. ", "r²SCAN+rVV10": 1.27, "optB88-vdW": 1.47, "RPBE": 2.96}, {"member": "CH3O*, 12 in the cell, or 7.9 a nm²", "note": "Its own record lists doubts. ", "r²SCAN+rVV10": 0.13, "optB88-vdW": 0.88, "RPBE": 2.6}, {"member": "Cl*, 14 in the cell, or 9.2 a nm²", "note": "On the lowest proposed path DFT couldn't converge this step's saddle, so the barrier is only an estimate, which may be too high or too low. Its own record lists doubts. ", "r²SCAN+rVV10": 2.63, "optB88-vdW": 2.54, "RPBE": 3.91}, {"member": "Si*, 18 in the cell, or 11.8 a nm²", "note": "Its own record lists doubts.", "rev-vdW-DF2": 0.49, "r²SCAN+rVV10": 0.54, "optB88-vdW": 0.57, "RPBE": 1.53}, {"member": "F*, 24 in the cell, or 15.7 a nm²", "note": "Its own record lists doubts. ", "r²SCAN+rVV10": 1.26, "optB88-vdW": 1.21, "RPBE": 2.48}]}]}